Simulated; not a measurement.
{"formula": "SrIrO3", "space_group": "R-3c", "property": "magnetic moments under pressure", "method": {"name": "r²SCAN, from cells of slightly less and more volume with the shape and atoms relaxed, at 0 K", "program": "dft", "known_error": "In our tests of r²SCAN on three strongly magnetic metals, the net moment's fall with pressure was within 12% of the measured one in two of them, but three times too small in YFe₂, and in 29 crystals whose d ln m/d ln V was 1 or more, another meta-GGA found no magnetic order in half, and typically differed by a factor of two in the rest."}, "notes": ["The values leave out spin–orbit coupling.", "The remaining notes are on the crystal's structure and ground state.", "Without a U, r²SCAN can turn an insulating oxide or halide with moments into a metal.", "The magnetic orders were compared without spin–orbit coupling, which is strong on Ir, and can change which is lowest.", "r²SCAN can give a metal moments that are too large, or that the real one lacks, and can choose the wrong order."], "caution": "The crystal's structure or ground state is in some doubt; see the notes after the results.", "values": {"log_moment_slope_with_log_volume": 0.21, "hydrostatic_bulk_modulus_GPa": 188}, "measured": ["Measured on SrIrO3 (Pnma): bulk modulus 187.1 GPa."], "structure": {"cell": {"a": 5.671, "c": 13.228}, "sites": [["Sr", "6a", 0, 0, 0.25], ["Ir", "6b", 0, 0, 0], ["O", "18e", 0.4272, 0, 0.25]], "relaxed_in": "r²SCAN", "starting_structure": "a calculated one from the Open Quantum Materials Database"}, "ground_state": {"method": "r²SCAN", "program": "dft", "energy_above_hull_meV_per_atom": 57, "magnetic_order": "ferromagnetic"}, "notes_on_the_results": {"notes": ["With 2% less and more volume (steps of 0.02 in ln V), and the shape and atoms relaxed, in the same magnetic order, the pressure changes by +3.93 and −3.59 GPa, which is a bulk modulus of 188 GPa. Each 1% of volume changes a by 0.25% and c by 0.49%.", "The integral of the spin density's size, which is 0.20 μB per atom, changes by −0.46% when squeezed and by +0.37% when stretched, so d ln m/d ln V is 0.21. The net moment changes by −0.004 and +0.003 μB per formula unit.", "The remaining notes are on the crystal's structure and ground state.", "The crystal lies 57 meV per atom above another structure of this formula, one built by analogy with a form of CaIrO₃, in space group Cmcm.", "Another structure of this formula, one from the Materials Project in space group C2/c, lies 21 meV per atom below the crystal.", "The Ir ions lie on a symmetry axis and, by a rough count from the net moment, may have their d level partly filled. Uniform strains that split it led to no clearly lower state, but no run started from a Jahn–Teller distortion that alternates from ion to ion. So r²SCAN could have missed a gap that needs such a distortion, or an order of the orbitals or charges.", "Spin–orbit coupling takes the ground state's largest spin moment from 0.47 to 0.25 μB."]}, "run_times": {"this_property": ["r²SCAN relaxation in a fixed cell, 5 runs (10 atoms, 9×9×9 k-mesh, spin-polarised): from 9 s (1 step) to 19 s (3 steps) on 16 vCPUs, summing to 61 s."]}}